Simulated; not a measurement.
{"formula": "GdScO3", "space_group": "Pnma", "property": "relaxed structure and ground state", "method": {"name": "PBE+D3", "program": "dft", "in_general": "The crystal is relaxed with density functional theory in a plane-wave PAW code, using PBE+D3, with spin. That is PBE, a GGA functional, with the D3(BJ) correction for dispersion forces. DFT starts from a learned potential's guess (PET-MAD or PET-OMat) where that lies near the starting structure, and from the starting structure too where the guess goes far. A few collinear magnetic orders are tried wherever a moment survives, and the relaxation keeps the starting symmetry unless such an order lowers it. All this is at 0 K, for perfectly ordered crystals, without zero-point energy, spin–orbit coupling or a Hubbard U."}, "structure": {"cell": {"a": 5.744, "b": 7.938, "c": 5.473}, "sites": [["Gd", "4c", 0.0605, 0.25, 0.4821], ["Sc", "4a", 0, 0, 0], ["O", "4c", 0.4496, 0.25, 0.623], ["O", "8d", 0.1951, 0.5642, 0.6925]], "relaxed_in": "PBE+D3", "starting_structure": "a measured one from the Crystallography Open Database", "before_relaxation": {"space_group": "Pnma", "cell": {"a": 5.742, "b": 7.926, "c": 5.482}, "sites": [["Gd", "4c", 0.0594, 0.25, 0.4839], ["Sc", "4a", 0, 0, 0], ["O", "4c", 0.4494, 0.25, 0.6201], ["O", "8d", 0.1956, 0.5623, 0.6927]]}}, "values": {"volume_Å3_per_atom": 12.48, "density_g_per_cm3": 6.66, "formation_energy_eV_per_atom": -3.594, "band_gap_eV": 3.41, "least_direct_gap_eV": 3.41, "magnetic_order": "antiferromagnetic", "net_spin_moment_μB_per_formula_unit": 0.0, "largest_atomic_spin_moment_μB": 6.78}, "measured": ["Measured at an unlisted temperature: a = 5.742 Å, b = 7.926 Å and c = 5.482 Å (Zhurnal Neorganicheskoi Khimii 32, 2087, 1987; COD 1539552). The relaxed volume is the same. In the measured cell, the relaxed fractional coordinates put every atom within 0.02 Å of its measured place."], "notes_on_the_results": {"notes": ["Relaxed GdScO₃: space group Pnma, 20 atoms in the primitive cell, 12.48 Å³ per atom, 6.66 g/cm³", "Neighbours: Gd has 8 O at 2.25 to 2.85 Å [1 more O at 3.37 Å]. Sc has 6 O (2 at 2.09, 2 at 2.11 and 2 at 2.12 Å) [ScO₆ octahedron]. O1 has 2 Sc at 2.12 Å and 2 Gd at 2.25 and 2.36 Å. O2 has 2 Sc at 2.09 and 2.11 Å and 3 Gd (1 at 2.29, 1 at 2.58 and 1 at 2.85 Å). The shortest Gd–Sc distance is 3.21 Å, Gd–Gd 3.83 Å and Sc–Sc 3.97 Å.", "Formation energy: −3.594 eV per atom, from hcp Gd (space group P6_3/mmc, antiferromagnetic in PBE+D3, unlike the real metal), hcp Sc (space group P6_3/mmc) and O₂ molecules.", "Magnetism: antiferromagnetic, with no net moment. Spins are opposed in all of the Gd–Gd pairs at 3.83 Å and in all at 4.03 Å. The spins form alternating (110) layers, 2.3 Å apart. The pairs that O bridges at over 140° are Gd–O–Gd at 5.29 Å (153°), all parallel. The moments within atomic spheres, whose radii are about 0.4 of each atom's shortest bond and so grow with it, are Gd ±6.78 μB.", "This is the lowest state found from 14 collinear starts. On the structure relaxed from parallel spins, rougher runs with fewer k-points give the states these energies in meV per Gd, by the share of Gd–Gd pairs that are opposed: this order (all at 3.83 Å, all at 4.03 Å, all at 4.10 Å and none at 5.29 Å), −2.8; all at 3.83 Å, half at 4.03 Å, all at 4.10 Å and half at 5.29 Å, −2.4; all at 3.83 Å, none at 4.03 Å, all at 4.10 Å and all at 5.29 Å, −1.9; half at 3.83 Å, all at 4.03 Å, half at 4.10 Å and half at 5.29 Å, −1.9; parallel, 0. With the full k-points, and relaxed only where that promised a gain, this state lies 2.8 meV per Gd below parallel spins. This order promised next to none, so its structure is the one to which the parallel start relaxed. The list leaves out further states, from −1.7 up.", "Band gap (PBE+D3): 3.41 eV, direct, at Γ."]}, "run_times": {"this_calculation": ["PBE+D3 single point, 17 runs (spin-polarised): from 10 s (20 atoms, 24 k-points, light settings) to 67 s (20 atoms, 150 k-points) on 4 vCPUs, summing to 7.3 min.", "PBE+D3 single point, 3 runs (spin-polarised): from 11 s (40 atoms, 16 k-points, light settings) to 71 s (20 atoms, 150 k-points) on 16 vCPUs (AMD EPYC), summing to 1.9 min.", "PBE+D3 relaxation (20 atoms, 36 k-points, spin-polarised, 5 steps): 9 s on 16 vCPUs (AMD EPYC).", "PBE+D3 single point with band energies, 2 runs (20 atoms, 150 k-points, spin-polarised): 21 s (bands at 15 k-points) and 23 s (bands at 70 k-points) on 16 vCPUs.", "s-dftd3, D3 dispersion energies at several volumes (20 atoms): 1 s on 4 vCPUs (AMD EPYC).", "Together these used 74 vCPU-minutes."]}}